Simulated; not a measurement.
{"formula": "Nd2OsO5", "space_group": "I4/m", "property": "refractive index and optical absorption", "method": {"name": "r²SCAN by independent particles, moved to HSE06's gap, without excitons, local fields, phonons or spin–orbit coupling", "program": "our DFT code", "known_error": "We have no test on magnets or with 4f electrons held in the core, and in our tests on 54 other crystals with direct gaps over 1.2 eV, it missed the refractive index measured below the gap by 3% on average."}, "notes": ["Spin–orbit coupling, which is left out, may change the gap and this spectrum.", "Spin–orbit coupling, which is left out, may lower the onsets.", "The onsets share the error of HSE06's gap. In our one test on a magnet of a 4d or 5d metal HSE06's gap was about 2 eV wider than the measured one, and in 44 magnetic insulators of 3d metals it missed by 0.7 eV on average.", "Coordinates of k are in the reciprocal axes of the conventional cell.", "The remaining notes are on the crystal's structure and ground state.", "Nd is calculated as trivalent, with its 4f electrons held in the core, so their moment and levels are left out. Its PAW file is pslibrary's, regenerated with an added f projector that was set by agreement with VASP.", "The ground state's values with spin–orbit coupling are our DFT code's without it, plus the changes that VASP finds in r²SCAN, since our DFT code can't add it with our PAW files that hold 4f electrons in the core.", "The magnetic orders were compared without spin–orbit coupling, which is strong on Os, and can change which is lowest.", "r²SCAN can choose the wrong magnetic order, or give one to a crystal that really has none."], "caution": "Some of these results are doubtful; see the notes after them.", "values": {"refractive_index_at_long_wavelengths": 2.33, "electronic_permittivity": 5.42, "refractive_index_at_589_nm": 2.52, "refractive_index_at_589_nm_by_polarisation": {"across c": 2.3, "along c": 2.9}, "birefringence_at_long_wavelengths": 0.234, "birefringence_at_589_nm": 0.594, "abbe_number": null, "onset_of_direct_absorption_at_1_per_μm_eV": 1.99, "onset_above_band_gap_eV": 0.15, "onset_of_direct_absorption_at_10_per_μm_eV": 2.38, "direct_absorption_at_589_nm_per_μm": 1.8, "efficiency_of_an_ideal_solar_cell_0.5_μm_thick_by_direct_absorption_percent": 16.3}, "structure": {"cell": {"a": 8.844, "c": 5.911}, "sites": [["Nd", "8h", 0.1046, 0.3196, 0], ["Os", "4e", 0, 0, 0.3153], ["O", "4d", 0, 0.5, 0.25], ["O", "16i", 0.0952, 0.8109, 0.2407]], "relaxed_in": "r²SCAN", "starting_structure": "a guess, made by putting other elements into another crystal's structure, and relaxing or resizing it with learned potentials"}, "ground_state": {"method": "r²SCAN", "program": "our DFT code", "energy_above_hull_meV_per_atom": 0, "magnetic_order_without_4f_moments": "antiferromagnetic"}, "notes_on_the_results": {"notes": ["Every transition is moved up by 1.01 eV, which makes the least direct gap 1.99 eV, as in HSE06. The band gap in HSE06 is 1.84 eV, and without phonons nothing is absorbed between the two.", "The transition across r²SCAN's least direct gap, at the zone-boundary point k = (0.5, 0, 0.5), is weak: its Kane energy 2|p|²/m is 0.05 eV, as a mean over polarisations (0.07 across c and 0.00 along c). The first transition at that point whose mean Kane energy is 1 eV or more lies 1.80 eV higher.", "Some polarisation reaches 1 per μm at 1.99 eV, and at 2.11 eV all of them do, a spread of 0.12 eV. By axis, it is first reached at 1.99 eV across c and 2.11 eV along c.", "Up to 9 eV, the mean ε₂, smoothed by 0.1 eV, has peaks of 2.6 at 2.5 eV, 6.3 at 3.8 eV and 3.9 at 5.0 eV.", "Light of 589 nm lies above the direct gap, so the index there is the real part of a complex one, which we haven't tested and which can change fast with the wavelength. The mean index doesn't rise from 656 nm to 486, where it is 2.52 and 2.05, so it has no Abbe number.", "Sunlight (AM1.5G) offers 18.6 mA/cm² above the band gap of 1.84 eV, of which a film 500 nm thick on a mirror, with no reflection at its front, absorbs 11.6 by direct transitions. With only the radiative loss of a perfect absorber with that gap, a film's efficiency would be 16.3%. That is as uncertain as the absorption near the edge.", "The shift exceeds the gap that it corrects, so the strength of the absorption near the edge is uncertain. Where that absorption is strong, the index is uncertain too, even at long wavelengths. In a magnet one shift for all transitions is crude, and those within an ion's own shell, which colour many such crystals, are missing. If p, d or f levels of Os form a band edge, spin–orbit coupling mixes them, which can brighten a weak or forbidden transition, though not one that parity forbids, and can shrink the spread between polarisations. The 4f electrons of Nd are held in the core, so every transition from or to them is missing, and the real crystal can absorb light below these onsets.", "The remaining notes are on the crystal's structure and ground state.", "Without a U, the gap in r²SCAN of a compound with moments on an open d shell can be several times too narrow."]}, "run_times": {"this_property": ["Our DFT code, HSE06 single point with band energies (16 atoms, 45 k-points, bands at 6 k-points, spin-polarised): 5.6 min on 16 vCPUs (Intel Xeon).", "Our DFT code, r²SCAN single point with independent-particle optics (16 atoms, 180 k-points, 90-point k-mesh for the optics, 148 bands, k·p interpolation between the k-points, spin-polarised): 62 s on 16 vCPUs (Intel Xeon).", "Our DFT code, r²SCAN single point with independent-particle optics (16 atoms, 180 k-points, 1 k-point for the optics, 52 empty bands, spin-polarised): 46 s on 16 vCPUs (Intel Xeon).", "Together these used 2.0 vCPU-hours."]}}